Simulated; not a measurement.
{"formula": "CsTl2CaCl5", "space_group": "Immm", "property": "effective masses", "method": {"name": "r²SCAN+rVV10 without spin–orbit coupling or phonons, as the bare bands' conductivity masses, averaged over each edge's carriers at 300 K", "program": "The DFT code and BoltzTraP2 26.3.1", "known_error": "Without spin–orbit coupling, masses in compounds of Tl, Pb, Bi, Po or At can be far off, and in our tests on two lead chalcogenides were about four times the measured ones or more."}, "notes": ["A carrier's mass is the harmonic mean over directions.", "The distance to the next band is the least at one k-point, among the states within 0.1 eV of the edge.", "Spin–orbit coupling on its heavy atoms can change the masses markedly.", "Coordinates of k are in the reciprocal axes of the conventional cell.", "The remaining notes are on the crystal's structure and ground state.", "Without spin–orbit coupling, the gap in r²SCAN+rVV10 of a halide of Tl or Pb is typically about 10% too narrow.", "With spin–orbit coupling a gap in r²SCAN+rVV10 is usually too narrow, so it needn't be nearer the real one than the gap without."], "values": {"electron_mass_mₑ": 1.5, "electron_masses_by_direction_mₑ": {"along c": 1.0, "along a": 1.3, "along b": 3.6}, "electron_density_of_states_mass_mₑ": 2.9, "effective_density_of_conduction_states_at_300_K_per_cm3": 1.2e+20, "conduction_bottom_at": "zone-boundary point k = (0, 0, 1)", "distance_to_the_next_conduction_band_eV": 0.18, "hole_mass_mₑ": 0.96, "hole_masses_by_direction_mₑ": {"along c": 0.42, "along a": 2.6, "along b": 2.7}, "hole_density_of_states_mass_mₑ": 1.3, "effective_density_of_valence_states_at_300_K_per_cm3": 3.9e+19, "valence_top_at": "zone-boundary point k = (0, 0, 1)", "distance_to_the_next_valence_band_eV": 0.56}, "structure": {"cell": {"a": 5.203, "b": 7.499, "c": 15.221}, "sites": [["Cs", "2a", 0, 0, 0], ["Tl", "4j", 0.5, 0, 0.2901], ["Ca", "2c", 0.5, 0.5, 0], ["Cl", "2d", 0.5, 0, 0.5], ["Cl", "8l", 0, 0.2482, 0.3704]], "relaxed_in": "r²SCAN+rVV10", "starting_structure": "a calculated one from the Alexandria database"}, "ground_state": {"method": "r²SCAN+rVV10", "program": "dft", "energy_above_hull_meV_per_atom": 55, "magnetic_order": "none"}, "run_times": {"this_property": ["r²SCAN+rVV10 single point with band energies (9 atoms, 45 k-points, bands at 40 k-points): 23 s on 4 vCPUs (Intel Xeon).", "r²SCAN+rVV10 single point with band energies, 5 runs (9 atoms, 45 k-points): from 7 s (bands at 79 k-points) to 18 s (bands at 252 k-points) on 16 vCPUs, summing to 63 s.", "BoltzTraP2, band interpolation and Boltzmann transport (9 atoms, 5 bands, 589 irreducible k-points): 17 s on 4 vCPUs (AMD EPYC).", "Together these used 19 vCPU-minutes."]}}